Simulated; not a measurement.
{"formula": "C17H17NO2S", "space_group": "P2_1", "property": "band gap", "method": {"name": "HSE06, without phonons or spin–orbit coupling, but for the values that name the coupling", "program": "dft", "known_error": "In our tests on crystals of molecules or rare-gas atoms, HSE06's gap was 2 to 4.6 eV narrower than our G₀W₀'s and 3.8 narrower than one measured band gap, though 0.3 above one edge of absorption."}, "notes": ["HSE06's band edges were sought on its k-mesh, at points where the ground state's bands lie at or near their edges, and where its own levels pointed to a narrower gap. So a place that symmetry doesn't fix is usually taken from those bands, and is only rough.", "Coordinates of k are in the reciprocal axes of the conventional cell."], "values": {"band_gap_eV": 4.24, "gap_type": "indirect, but nearly direct", "valence_top_at": "zone-boundary point k = (0.5, 0, −0.5)", "conduction_bottom_at": "near k = (0.5, 0.39, 0)", "least_direct_gap_eV": 4.27, "least_direct_gap_at": "near k = (0.5, 0.33, 0)", "band_gap_with_spin_orbit_eV": 4.24}, "structure": {"cell": {"a": 5.286, "b": 8.626, "c": 14.826, "beta": 94.52}, "sites": [["C", "2a", -0.0111, 0, 0.269], ["C", "2a", 0.0845, 0.6981, 0.4333], ["C", "2a", 0.0808, 0.0867, 0.3432], ["C", "2a", 0.0907, 0.5983, 0.0456], ["C", "2a", 0.099, 0.0147, 0.1873], ["C", "2a", 0.1828, 0.5389, 0.1288], ["C", "2a", 0.2246, 0.7127, 0.0033], ["C", "2a", 0.2576, 0.6897, 0.3566], ["C", "2a", 0.2785, 0.1916, 0.3365], ["C", "2a", 0.297, 0.1186, 0.1798], ["C", "2a", 0.3328, 0.5233, 0.3337], ["C", "2a", 0.3883, 0.2088, 0.2537], ["C", "2a", 0.4108, 0.5934, 0.1715], ["C", "2a", 0.4279, 0.4284, 0.4161], ["C", "2a", 0.458, 0.2094, 0.8708], ["C", "2a", 0.4508, 0.7686, 0.0455], ["C", "2a", 0.4801, 0.0259, 0.7402], ["H", "2a", 0.0023, 0.8136, 0.4374], ["H", "2a", -0.0027, 0.076, 0.4071], ["H", "2a", 0.0315, 0.9455, 0.1293], ["H", "2a", 0.0871, 0.0548, 0.9861], ["H", "2a", 0.0725, 0.1159, 0.5765], ["H", "2a", 0.0775, 0.448, 0.16], ["H", "2a", 0.1706, 0.4228, 0.7241], ["H", "2a", 0.1912, 0.6732, 0.4974], ["H", "2a", 0.1548, 0.7569, 0.9376], ["H", "2a", 0.1534, 0.7331, 0.2946], ["H", "2a", 0.159, 0.4659, 0.3057], ["H", "2a", 0.2807, 0.2521, 0.8382], ["H", "2a", 0.314, 0.0936, 0.7157], ["H", "2a", 0.3848, 0.1311, 0.1165], ["H", "2a", 0.4008, 0.2135, 0.4724], ["H", "2a", 0.4433, 0.3579, 0.9869], ["H", "2a", 0.4453, 0.8646, 0.4149], ["O", "2a", 0.4623, 0.9874, 0.5153], ["O", "2a", 0.4809, 0.7797, 0.3741], ["N", "2a", 0.3674, 0.2758, 0.414], ["S", "2a", 0.347, 0.8308, 0.7559]], "relaxed_in": "r²SCAN+rVV10", "starting_structure": "a measured one from the Crystallography Open Database"}, "ground_state": {"method": "r²SCAN+rVV10", "program": "dft", "energy_above_hull_meV_per_atom": 163, "band_gap_eV": 3.41, "magnetic_order": "none"}, "notes_on_the_results": {"notes": ["Spin–orbit coupling doesn't change the gap in r²SCAN on this structure, and so is taken not to change HSE06's."]}, "run_times": {"this_property": ["HSE06 single point with band energies (76 atoms, 18 k-points, bands at 7 k-points): 45 s on 32 vCPUs (AMD EPYC).", "r²SCAN single point, 2 runs (76 atoms): 13 s (16 k-points) and 31 s (60 k-points) on 16 vCPUs (AMD EPYC).", "r²SCAN single point with band energies, 3 runs (76 atoms, 16 k-points): from 33 s (bands at 37 k-points) to 41 s (bands at 49 k-points) on 16 vCPUs, summing to 1.9 min.", "r²SCAN+SOC single point with band energies (76 atoms, 16 k-points, with a search for the band edges over many further k-points): 3.5 min on 16 vCPUs (AMD EPYC).", "Together these used 2.0 vCPU-hours.", "Of these, the runs added for a study of the band edges with spin–orbit coupling (methods run: r²SCAN, r²SCAN+SOC) used 98 vCPU-minutes.", "A calculation may also rest on runs that weren't added for it."]}}